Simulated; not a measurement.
{"formula": "Ti4GaSi7", "space_group": "I-4m2", "property": "orbital make-up of the electronic states", "method": {"name": "r²SCAN, with Löwdin's projections of the states", "program": "our DFT code", "known_error": "In our tests on 61 crystals, our DFT code and VASP agreed within 0.05 eV on a centre and 1 point on a share nine times in ten, but another choice of orbitals often changes a share by 10 to 60% of itself, and typically moves a centre by 0.1 eV, or by 0.3 for an early metal's d and 0.7 for a metal's p."}, "notes": ["Our DFT code projects the states on free atoms' orbitals, made orthogonal by Löwdin's method, and our own script averages over energy, so counts and shares are approximate.", "A shell's centre is the mean energy of the middle 80% of its filled states, over all its element's atoms, and its marks are the means around their 10% and 90% points. Its count includes its share of the bonds, so a formally empty shell has one too.", "Energies are from the Fermi level, and states are counted down to −17 eV. A shell may have gaps between its marks, so its centre is a mean and needn't be a level. Weight in a distant band can pull a mark far out, and the centre too.", "Densities of states are of both spins, and are converged to about 5%, except beside narrow peaks and in dips. Those at the Fermi level are averaged over about 0.1 eV, so beside a steep edge they take in its tail.", "The rest of the states lies in shells that aren't named, such as most elements' outer s, or in no orbital, as between the atoms. Most metals' empty p shells aren't projected on, so their neighbours' counts and shares take in part of that weight."], "structure": {"cell": {"a": 3.561, "c": 27.193}, "sites": [["Ti", "4e", 0, 0, 0.1772], ["Ti", "4f", 0, 0.5, 0.0759], ["Ga", "2a", 0, 0, 0], ["Si", "2b", 0, 0, 0.5], ["Si", "2c", 0, 0.5, 0.25], ["Si", "2d", 0, 0.5, 0.75], ["Si", "4e", 0, 0, 0.3464], ["Si", "4f", 0, 0.5, 0.595]], "relaxed_in": "r²SCAN", "starting_structure": "a calculated one, made by putting other elements into a structure from the Materials Project or the Crystallography Open Database and relaxing it with the learned potential PET-OMat"}, "values": {"filled_shells": {"Ti 3d": {"electrons_per_atom": 3.2, "centre_eV": -2.22, "lower_mark_eV": -6.1, "upper_mark_eV": -0.5}, "Ga 4s": {"electrons_per_atom": 1.1, "centre_eV": -7.01, "lower_mark_eV": -11.2, "upper_mark_eV": -2.7}, "Ga 4p": {"electrons_per_atom": 2.3, "centre_eV": -4.48, "lower_mark_eV": -10.2, "upper_mark_eV": -1.1}, "Si 3p": {"electrons_per_atom": 2.8, "centre_eV": -4.21, "lower_mark_eV": -9.1, "upper_mark_eV": -1.5}}, "states_at_the_fermi_level_per_eV_per_atom": 0.26, "mean_states_per_eV_per_atom_in_ranges_from_the_fermi_level": {"−1.5 to 0 eV": 0.41, "−0.3 to 0 eV": 0.28, "0 to 0.3 eV": 0.19, "0 to 1.5 eV": 0.39}, "shares_at_the_fermi_level_percent": {"Ti 3d": 74, "Si 3p": 18, "Ga 4p": 2, "the rest": 5}, "states_at_the_fermi_level_per_eV_per_atom_of_its_element": {"Ti 3d": 0.57, "Ga 4s": 0.005, "Ga 4p": 0.059, "Si 3p": 0.08}}, "ground_state": {"method": "r²SCAN", "program": "our DFT code", "energy_above_hull_meV_per_atom": 0, "magnetic_order": "none"}, "notes_on_the_results": {"notes": ["Within 1.5 eV of the Fermi level the density of states, per eV and atom and averaged over about 0.1 eV, is highest (0.66) at +1.25 eV. Within 1.5 eV of the Fermi level it is lowest (0.16) at +0.30 eV."]}, "run_times": {"this_property": ["Our DFT code, r²SCAN single point with density of states (12 atoms, 10×10×10 k-mesh, 19×19×19 k-mesh for the density of states): 65 s on 16 vCPUs (AMD EPYC)."]}}